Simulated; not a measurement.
{"material": "amorphous Ga₃₅Zr₂₅In₂₃Zn₁₇ oxide", "family": "amorphous oxide semiconductors", "design": {"base": "Ga", "second": "Zr", "second_percent": 25, "third": "In", "third_percent": 23, "fourth": "Zn", "fourth_percent": 17}, "nominal_atomic_percent": {"Ga": 13.78, "In": 9.06, "O": 60.63, "Zn": 6.69, "Zr": 9.84}, "method": "One cell of this glass, which learned potentials quenched from the melt and DFT then relaxed. One cell's values scatter about the glass's. Springs kept the hot anions from pairing. So fast a quench leaves more disorder than a real glass has, and the composition may really crystallise or unmix. VASP then calculated the cells in r²SCAN+rVV10 at one k-point, without spin. A cell counts as relaxed if no force is over 0.15 eV/Å. A learned potential proposes how the ions follow a strain or a field, and directions in which it slides are pinned. That can leave one cell's modulus a fifth too high. The moduli are Voigt's averages, an upper bound. Neighbours are counted within 1.32 times the cation's usual distance to its three nearest anions, and their means are over the cations. The mean bond length averages each kind of bond's median. The formation energy is from the elements' crystals and molecules, whose runs had their own cutoff and k-meshes, with no correction. The electrons' responses are plain r²SCAN's. The spectrum is of independent electrons on a finer mesh, with the empty bands raised by HSE06's shift. Tauc's line is fitted where α is 30,000 to 200,000 per cm, and no gap is given where it ends well below the cells' lowest transitions. The index is at 633 nm, from ε∞ in a finite field, with that spectrum's dispersion.", "check_against_measurements": {"summary": "Against measurements on dense films and bulk glasses of oxides and oxynitrides, this method's mean error, and its root-mean-square error in a change, were: density 1% low and 5% (45 cases); Young's modulus 18% low and 21% (29 cases); index 1% high and 3% (34 cases); dielectric constant κ 3% low and 37% (76 cases); Tauc gap 13% low and 23% (31 cases, and 1 with no value). Over amorphous materials of all sorts, they were 1% high and 2% for 50 bond lengths, and 1% high and 13% for 53 coordination numbers. No formation energy or thermal conductivity was compared.", "properties": {"density": {"bar": "met", "least_change_taken_as_resolved": "12%"}, "Young's modulus": {"bar": "missed, with an error in a change of 21% (23% among films), against a bar of 11% and 64% for predicting no change", "least_change_taken_as_resolved": "26%"}, "refractive index": {"bar": "missed, with an error in a change of 4.1% among films, against a bar of 3.5% and 19% for predicting no change", "least_change_taken_as_resolved": "7%"}, "dielectric constant κ": {"bar": "missed, with an error in a change of 37% (45% among films), against a bar of 15% and 90% for predicting no change", "least_change_taken_as_resolved": "57%"}, "mean bond length": {"bar": "missed, with an error in a change of 2.7% among films, against a bar of 2% and 22% for predicting no change", "least_change_taken_as_resolved": "4%"}, "mean coordination number": {"bar": "missed, with an error in a change of 13% (15% among films), against a bar of 10% and 69% for predicting no change", "least_change_taken_as_resolved": "17%"}}}, "atoms_in_the_cell": {"Ga": 13, "In": 9, "O": 60, "Zn": 7, "Zr": 10}, "density_g_per_cm3": 5.693, "youngs_modulus_gpa": 120.141, "mean_coordination": 5.154, "mean_bond_length_angstrom": 2.038, "formation_energy_ev_per_atom": -2.367, "bulk_modulus_gpa": 108.564, "shear_modulus_gpa": 45.662, "failures": [], "structure_from_the_learned_potential": {"cubic_cell_side_angstrom": 10.778, "positions_angstrom": {"Ga": [[6.128, 4.109, 5.986], [3.606, 9.421, 9.244], [3.749, 1.914, 5.82], [2.452, 3.919, 0.426], [9.324, 0.197, 7.526], [3.956, 1.715, 10.424], [10.629, 9.643, 4.576], [5.338, 6.831, 5.049], [8.117, 7.868, 6.579], [5.973, 5.112, 2.709], [1.998, 8.424, 7.126], [5.247, 4.685, 10.521], [7.039, 9.654, 8.78]], "In": [[10.543, 6.186, 0.811], [5.395, 9.817, 0.942], [8.086, 0.912, 4.222], [5.276, 9.87, 6.484], [9.59, 9.979, 1.244], [1.214, 0.386, 9.951], [8.78, 4.469, 3.664], [2.915, 9.737, 4.01], [6.445, 2.261, 8.353]], "O": [[0.011, 9.517, 10.433], [4.136, 8.405, 10.739], [3.517, 7.708, 8.093], [0.634, 4.058, 0.254], [1.567, 8.703, 5.398], [3.47, 5.228, 10.31], [7.565, 0.558, 8.069], [6.781, 10.463, 5.201], [10.719, 8.194, 3.297], [6.352, 5.84, 9.525], [1.873, 4.9, 7.693], [7.638, 6.035, 2.539], [1.986, 9.821, 8.326], [8.259, 0.546, 0.405], [5.327, 6.317, 1.218], [10.488, 5.067, 2.517], [8.744, 3.242, 1.665], [5.263, 5.684, 6.485], [4.439, 10.515, 2.755], [10.703, 3.577, 6.164], [6.918, 8.836, 10.385], [8.935, 9.22, 8.082], [0.051, 1.306, 0.763], [1.302, 2.994, 3.483], [9.089, 7.867, 1.408], [2.253, 2.381, 9.543], [9.532, 2.431, 3.93], [5.894, 3.855, 1.319], [6.69, 8.626, 2.239], [8.779, 6.05, 10.468], [7.888, 3.039, 9.83], [4.979, 3.066, 9.544], [7.107, 7.396, 4.948], [9.107, 10.115, 3.267], [0.664, 7.265, 7.765], [3.728, 0.13, 5.617], [3.372, 2.53, 1.237], [2.74, 7.972, 2.749], [4.567, 5.677, 3.807], [5.607, 0.962, 0.232], [6.616, 1.527, 2.856], [9.539, 6.01, 4.858], [3.18, 0.025, 10.507], [8.816, 6.373, 7.416], [5.27, 2.539, 6.59], [10.219, 4.427, 8.448], [10.472, 1.283, 8.557], [5.134, 10.295, 8.518], [1.11, 0.174, 4.058], [2.027, 2.184, 6.447], [6.515, 8.314, 7.485], [4.574, 8.489, 4.999], [2.595, 5.13, 1.993], [7.406, 3.85, 7.283], [3.922, 2.855, 4.225], [6.784, 4.16, 4.263], [1.506, 6.949, 10.755], [9.83, 0.501, 5.796], [9.315, 8.606, 5.414], [1.643, 5.649, 5.046]], "Zn": [[10.487, 8.393, 8.978], [4.556, 1.732, 2.716], [1.344, 7.163, 3.951], [2.224, 6.264, 8.991], [5.951, 9.493, 3.759], [9.372, 1.761, 10.104], [5.312, 6.773, 8.115]], "Zr": [[7.142, 2.153, 1.034], [1.092, 3.186, 8.054], [8.346, 4.912, 8.802], [0.479, 1.943, 5.029], [8.706, 7.71, 3.553], [7.237, 7.12, 0.649], [10.676, 5.589, 6.521], [2.742, 4.489, 3.845], [3.257, 6.975, 1.128], [10.705, 3.016, 1.89]]}}, "structure_relaxed_by_dft": {"cubic_cell_side_angstrom": 10.759, "positions_angstrom": {"Ga": [[6.112, 4.094, 5.983], [3.603, 9.413, 9.223], [3.729, 1.914, 5.824], [2.436, 3.894, 0.393], [9.336, 0.182, 7.518], [3.954, 1.71, 10.415], [10.605, 9.637, 4.557], [5.31, 6.822, 5.038], [8.101, 7.859, 6.568], [5.96, 5.095, 2.709], [1.992, 8.42, 7.101], [5.24, 4.688, 10.511], [7.04, 9.645, 8.772]], "In": [[10.541, 6.185, 0.828], [5.387, 9.79, 0.949], [8.059, 0.922, 4.224], [5.248, 9.857, 6.48], [9.586, 9.951, 1.258], [1.21, 0.38, 9.93], [8.766, 4.452, 3.666], [2.905, 9.72, 3.983], [6.437, 2.242, 8.346]], "O": [[0.015, 9.492, 10.422], [4.14, 8.38, 10.708], [3.522, 7.715, 8.065], [0.606, 4.058, 0.239], [1.551, 8.693, 5.368], [3.463, 5.229, 10.278], [7.587, 0.567, 8.074], [6.768, 10.456, 5.221], [10.701, 8.197, 3.256], [6.363, 5.837, 9.508], [1.908, 4.879, 7.652], [7.631, 6.009, 2.525], [1.98, 9.834, 8.293], [8.257, 0.543, 0.412], [5.318, 6.291, 1.201], [10.494, 5.052, 2.529], [8.723, 3.232, 1.674], [5.248, 5.672, 6.483], [4.437, 10.493, 2.748], [10.683, 3.572, 6.154], [6.908, 8.828, 10.379], [8.935, 9.185, 8.073], [0.071, 1.312, 0.758], [1.297, 2.987, 3.483], [9.069, 7.846, 1.408], [2.259, 2.406, 9.553], [9.518, 2.424, 3.934], [5.88, 3.83, 1.323], [6.677, 8.588, 2.246], [8.786, 6.052, 10.446], [7.877, 3.038, 9.82], [4.983, 3.065, 9.537], [7.082, 7.395, 4.931], [9.065, 10.099, 3.267], [0.671, 7.243, 7.745], [3.698, 0.127, 5.605], [3.37, 2.524, 1.253], [2.733, 7.956, 2.734], [4.537, 5.672, 3.791], [5.606, 0.947, 0.225], [6.59, 1.514, 2.852], [9.511, 6.004, 4.838], [3.165, 0.019, 10.499], [8.795, 6.36, 7.402], [5.25, 2.527, 6.604], [10.21, 4.443, 8.418], [10.474, 1.294, 8.54], [5.13, 10.313, 8.507], [1.113, 0.185, 4.018], [2.007, 2.165, 6.456], [6.497, 8.309, 7.477], [4.547, 8.484, 4.996], [2.57, 5.116, 1.966], [7.41, 3.827, 7.267], [3.904, 2.868, 4.235], [6.767, 4.137, 4.258], [1.507, 6.949, 10.71], [9.828, 0.488, 5.782], [9.311, 8.573, 5.398], [1.618, 5.649, 5.032]], "Zn": [[10.468, 8.333, 8.992], [4.539, 1.737, 2.735], [1.332, 7.153, 3.927], [2.227, 6.242, 8.955], [5.955, 9.485, 3.762], [9.357, 1.759, 10.086], [5.305, 6.765, 8.106]], "Zr": [[7.125, 2.144, 1.032], [1.081, 3.192, 8.051], [8.328, 4.903, 8.795], [0.484, 1.929, 5.028], [8.679, 7.687, 3.544], [7.229, 7.105, 0.639], [10.653, 5.585, 6.503], [2.719, 4.491, 3.827], [3.251, 6.958, 1.111], [10.687, 3.012, 1.892]]}}, "run_times": ["melt and quench on the learned potential PET-MAD-S 1.6 (with VASP's single points, to correct its pressure), 6 runs (99 to 104 atoms): 2,486 to 3,972 s each on 16 vCPUs (AMD EPYC, Intel Xeon).", "r²SCAN+rVV10 relaxation in VASP, 6 runs (99 to 104 atoms): 819 to 8,417 s each on 16 vCPUs (AMD EPYC, Intel Xeon).", "r²SCAN response to a field in VASP, 4 runs (99 to 104 atoms): 1,521 to 2,799 s each on 16 vCPUs (AMD EPYC, Intel Xeon).", "r²SCAN+rVV10 force constants in VASP, 4 runs (99 to 104 atoms): 1,453 to 2,635 s each on 16 vCPUs (Intel Xeon).", "r²SCAN+rVV10 elastic constants in VASP, 5 runs (99 to 104 atoms): 2,441 to 3,630 s each on 16 vCPUs (AMD EPYC, Intel Xeon).", "HSE06 levels in VASP, 4 runs (99 to 104 atoms): 418 to 600 s each on 16 vCPUs (AMD EPYC, Intel Xeon).", "r²SCAN optical spectrum in VASP, 4 runs (99 to 104 atoms): 1,870 to 2,222 s each on 16 vCPUs (AMD EPYC, Intel Xeon).", "r²SCAN+rVV10 elastic constants in VASP, with no result: 4,423 s on 16 vCPUs (Intel Xeon).", "r²SCAN response to a field in VASP (again, by damped steps, as the Born charges had missed their sum rule) (104 atoms): 7,471 s on 16 vCPUs (AMD EPYC)."]}